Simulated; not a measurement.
{"step": "Al(N(CH3)2)Cl* → AlCl* + N(CH3)2*", "face": "Ni₂Al₃(10-11)", "about": "Part of a network of reactions for the thermal atomic layer deposition of Ni2Al3 on itself. The slab was cut from the crystal at rev-vdW-DF2's lattice (a = 4.023, c = 4.895 Å), and is 8.5 Å thick, with its lowest 56% of atoms held and Al outermost. In rev-vdW-DF2 it had the lowest surface energy of 27 endings of 9 low-index faces that aren't polar, each in its smallest cell, at chemical potentials midway between those of the film's equilibria with its two neighbouring solids. In rev-vdW-DF2's tests of this slab with Cl, CO and an adatom, a finer k-mesh than the energies' moved an energy of adsorption by up to 0.01 eV (0.9%), a wider cell (where the site was the same) by 0.01 eV (0.9%), and more held layers by 0.04 eV (2.9%), where the percentages are of those energies' mean size.", "method": "Plane-wave PAW DFT in our DFT code. rev-vdW-DF2 made the structures and vibrations, from starts that learned potentials proposed, and r²SCAN+rVV10, optB88-vdW and RPBE are single points on those structures. optB88-vdW is close kin to rev-vdW-DF2, so their agreement shows little, and RPBE has no dispersion, so it binds large fragments too weakly. A star marks what is adsorbed. Each fragment is alone in its cell on a clean face, where a film that grows is crowded and rough. Energies are electronic, with no zero-point energy unless they say so. The slab is Al60Ni30, with its lowest 50 atoms held, in a cell of 1.21 nm² by 25 Å, with a dipole correction. Its k-mesh is 2×2 shifted for structures and 3×3 for energies, which are extrapolated from a Gaussian smearing of 0.2 eV. Each energy had a search for lower electronic states. rev-vdW-DF2's also tested for a magnet, and the other methods have spin only where it found one. Wavenumbers are with the slab held still, so by the reduced mass the stretch of a bond to one of its atoms is too low, by up to about half where that atom is much the lighter. Reactants and products are each at their lowest found, and apart, from runs that aren't among those timed here. Atoms count as bonded within 1.22 times the sum of their covalent radii plus 0.1 Å, and hollows of different stacking aren't told apart.", "search": "The learned potential PET-MAD began 18 scans and 40 guesses with the bonds half made, and refined the lowest, which it also tried at 24 other places. Another learned potential climbed from 32 copies of the lowest tops. DFT tried 2 of the lowest paths, and a lower one may exist. Moves between sites and conformers are taken to be faster than the step. One calculator jumped between all these structures, which is the likely cause of any warning on its trajectory's energy.", "known_errors": ["Against 15 barriers of small molecules on Ru, Rh, Ir and NiAl, derived from measurements (three are those of functionals that match molecular beams, one of them RPBE), the mean absolute error was 0.41 eV (46% of the mean size) in rev-vdW-DF2, 0.50 (55%) in r²SCAN+rVV10, 0.35 (39%) in optB88-vdW and 0.16 (18%) in RPBE. On average rev-vdW-DF2 put the 7 from the gas 0.56 eV (77%) too low, the 5 splittings on the surface 0.29 eV (31%) too low and the 3 recombinations 0.28 eV (22%) too high. In rev-vdW-DF2, 29 differences between them of over 0.2 eV (0.87 on average) were 58% off, and 86% had the right sign. So rev-vdW-DF2 missed our pass mark (0.2 eV and 25%, with differences under 50% off and 85% right in sign). RPBE met it. Trends between faces are barely tested. No measured case had a halogen, a precursor or a large ligand, or was on Mo or a silicide.", "In all 26 whole reactions that were checked against tabulated enthalpies (of metal halides, carbonyls and RuO₄), all four methods put the way from the gaseous precursor to the film too far uphill, by a mean 1.6 to 1.9 eV a molecule (47% to 57% of the mean size). Their spread doesn't show this error, and how it's shared among the steps is unknown.", "A random 162 steps were searched again on PET-MAD alone, about three times as hard and from another seed. In rev-vdW-DF2 its top was over 0.1 eV lower (about 14% of a typical barrier) in 24, and that much higher in 11. Only 10 of the lower ones were converged saddles that lead to the products, and those were at most 0.5 eV lower.", "As a test of the program alone, VASP made r²SCAN+rVV10 single points on the same structures for 1099 steps of smaller fragments without spin. Its barriers differed from our DFT code's by a mean 0.004 eV (0.6% of their mean size), and by at most 0.03."], "outcome": "The top is a saddle that was converged on DFT's forces, with a negative curvature along its mode. DFT relaxations from its two sides gave the structures before and after it. Those could stop at 0.05 eV/Å, so either may be a shelf and no true minimum.", "top_above_the_reactants_eV": {"rev-vdW-DF2": 0.81, "r²SCAN+rVV10": 0.92, "optB88-vdW": 0.79, "RPBE": 0.77, "range": "0.15 eV, 18% of their mean size (0.13 eV without RPBE)"}, "reaction_energy_eV": {"rev-vdW-DF2": -0.18, "r²SCAN+rVV10": -0.1, "optB88-vdW": -0.17, "RPBE": -0.45, "range": "0.35 eV, 156% of their mean size (0.08 eV without RPBE)", "signs": "agree"}, "rates": {"about": "By transition-state theory, at kT/h over the highest in free energy of the top and the two sides, with no tunnelling, diffusion or count of equivalent paths. Where two fragments meet, a constant is per site, and is to be multiplied by both coverages. The adsorbate's atoms vibrate harmonically on a rigid slab, with imaginary modes and those under 50 cm⁻¹ raised to that, which understates the entropy of what is loosely bound.", "°C": [200, 300, 400], "forward": {"rev-vdW-DF2_zero_point_change_to_the_top_eV": -0.05, "rev-vdW-DF2_prefactor_over_the_top_at_300_°C_per_s": "8.2e+12", "log10_rate_constant_per_s": {"rev-vdW-DF2": [4.8, 6.2, 7.3], "r²SCAN+rVV10": [3.6, 5.3, 6.4], "optB88-vdW": [5.0, 6.4, 7.4], "RPBE": [5.2, 6.6, 7.5], "range": [1.6, 1.3, 1.1], "range_without_RPBE": [1.4, 1.1, 1.0]}}, "backward": {"rev-vdW-DF2_zero_point_change_to_the_top_eV": -0.03, "rev-vdW-DF2_prefactor_over_the_top_at_300_°C_per_s": "5.9e+12", "log10_rate_constant_per_s": {"rev-vdW-DF2": [2.5, 4.3, 5.6], "r²SCAN+rVV10": [2.2, 4.1, 5.4], "optB88-vdW": [2.9, 4.6, 5.9], "RPBE": [0.0, 2.3, 3.9], "range": [2.9, 2.3, 2.0], "range_without_RPBE": [0.7, 0.5, 0.5]}}}, "in_rev-vdW-DF2": {"apart": {"Al(N(CH3)2)Cl*": "Al to 4 Al; N to 1 Al", "AlCl*": "Al to 4 Al", "N(CH3)2*": "N to 2 Al"}, "along_the_path": {"before": {"eV_against_the_top_on_the_structures_mesh": -0.83, "parting_Al1–N6_Å": 1.98, "bonded": "Al to 4 Al; N to 1 Al"}, "top": {"eV_against_the_top_on_the_structures_mesh": 0.0, "parting_Al1–N6_Å": 2.97, "bonded": "Al to 4 Al; N to 1 Al"}, "after": {"eV_against_the_top_on_the_structures_mesh": -0.64, "parting_Al1–N6_Å": 3.65, "bonded": "Al to 4 Al; N to 2 Al"}}, "at_the_top": {"bonds_to_the_slab_Å": {"Al1–Al(s)": [2.54, 2.64, 2.68, 2.76], "N6–Al(s)": [1.9]}, "own_bonds_Å": {"C2–N6": 1.46, "N6–C7": 1.46, "Al1–Cl11": 2.14}, "bader_charge_e": "not given, as its basins were doubtful", "work_function_eV": {"clean": 3.87, "with_it": 4.33}, "largest_move_of_a_slab_atom_Å": 0.48, "wavenumbers_cm-1": "153i 47 73 91 137 145 155 171 196 216 243 268 274 482 506 923 1028 1060 1108 1121 1210 1376 1391 1397 1413 1433 1456 2845 2856 2895 2917 2921 2952", "structure_Å": "Al1 0.00 0.00 1.89; C2 2.28 2.84 2.82; H3 2.18 2.28 3.77; H4 3.13 2.39 2.28; H5 2.55 3.89 3.07; N6 1.06 2.77 2.03; C7 -0.06 3.27 2.83; H8 -1.01 3.18 2.27; H9 0.08 4.33 3.11; H10 -0.18 2.69 3.77; Cl11 0.18 -0.02 4.02; Al(s) -1.55 1.14 0.02; Al(s) 1.73 -0.78 0.05; Al(s) 1.08 1.99 0.30; Al(s) -0.97 -1.61 0.19"}}, "run_times": ["a search for a fragment's poses with the learned potential PET-MAD (101 atoms): 692 s on 16 vCPUs (AMD EPYC).", "a search for a step's saddles with the learned potential PET-MAD (101 atoms): 932 s on 16 vCPUs (Intel Xeon).", "rev-vdW-DF2 search for a saddle and its ends in our DFT code, with the learned potential PET-MAD choosing the steps (101 atoms): 500 s on 16 vCPUs (AMD EPYC).", "rev-vdW-DF2 relaxation of a slab in our DFT code (90 atoms): 31 s on 16 vCPUs (AMD EPYC).", "rev-vdW-DF2 single point on a slab in our DFT code, with a search for lower electronic states, 3 runs (90 to 101 atoms): 43 to 650 s each on 16 vCPUs (Intel Xeon).", "r²SCAN+rVV10 single point on a slab in our DFT code, with a search for lower electronic states, 2 runs (90 to 101 atoms): 126 to 135 s each on 16 vCPUs (AMD EPYC).", "optB88-vdW single point on a slab in our DFT code, with a search for lower electronic states, 2 runs (90 to 101 atoms): 32 to 105 s each on 16 vCPUs (AMD EPYC, Intel Xeon).", "RPBE single point on a slab in our DFT code, with a search for lower electronic states, 2 runs (90 to 101 atoms): 42 to 104 s each on 16 vCPUs (AMD EPYC, Intel Xeon).", "searches for saddles and their ends with a learned potential, and not DFT (101 atoms): 16 s on one shared H100.", "rev-vdW-DF2 force constants of an adsorbate by finite differences in our DFT code, 2 runs (101 atoms): 420 to 1,093 s each on 16 vCPUs (AMD EPYC, Intel Xeon)."]}